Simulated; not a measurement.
{"formula": "PuH3", "space_group": "P6_3/mmc", "property": "phonon spectrum", "method": {"name": "harmonic phonons by finite displacements in r²SCAN", "program": "Our DFT code for the forces and phonopy 4.13 for the interpolation, with our own scripts for the force constants and sums", "known_error": "In our tests of r²SCAN, 11 of 136 crystals with a measured structure had an imaginary mode, and in 7 crystals whose lowest mode was at 20i to 73i cm⁻¹, VASP's lay within 9 cm⁻¹ of it."}, "notes": ["The LO–TO splitting is from Born charges and ε∞ found by perturbation theory in our DFT code with PBEsol+U, on the crystal as relaxed in PBEsol+U, with a U of 4 eV on Pu, so the longitudinal modes and the highest frequency are less sure than the rest.", "The optical frequencies at Γ are without the shift of the longitudinal modes.", "The zone's boundary is listed only where a wave doubles the cell.", "A negative frequency is an imaginary one.", "The vibrations are calculated without spin–orbit coupling, which can shift them with such heavy atoms.", "We haven't tested the vibrations of any compound of Np, Pu, Am or Cm against measurement.", "The remaining notes are on the crystal's structure and ground state.", "A partly filled 5f shell has several states in r²SCAN, and a calculation can end in one that is up to 0.1 eV per atom above the lowest, with another gap and another ranking of the magnetic orders.", "r²SCAN puts the filled 5f levels of plutonium too high and the empty ones too low, so the real gap may be much wider than r²SCAN's.", "With spin–orbit coupling a gap in r²SCAN is usually too narrow, so it needn't be nearer the real one than the gap without.", "r²SCAN can choose the wrong magnetic order, or give one to a crystal that really has none."], "caution": "Some of these results are doubtful; see the notes after them.", "structure": {"cell": {"a": 3.752, "c": 6.714}, "sites": [["Pu", "2c", "1/3", "2/3", 0.25], ["H", "2b", 0, 0, 0.25], ["H", "4f", "1/3", "2/3", 0.5922]], "relaxed_in": "r²SCAN", "starting_structure": "a calculated one from the Materials Project"}, "values": {"has_imaginary_modes": true, "most_imaginary_frequency_cm-1": -150, "most_imaginary_at": "K", "highest_frequency_cm-1": 1409, "optical_frequencies_at_gamma_cm-1": [67, 67, 120, 285, 372, 725, 725, 756, 756, 813, 813, 831, 831, 947, 1009, 1209, 1219, 1351, 1351, 1354, 1354], "highest_longitudinal_frequency_at_gamma_cm-1": 1409, "frequencies_at_zone_boundary_cm-1": {"A": [44, 44, 44, 44, 89, 89, 330, 330, 742, 742, 742, 742, 823, 823, 823, 823, 1109, 1109, 1177, 1177, 1353, 1353, 1353, 1353], "M": [77, 90, 98, 99, 136, 142, 162, 308, 715, 753, 787, 794, 823, 844, 861, 884, 968, 988, 1178, 1193, 1291, 1300, 1350, 1365], "L": [92, 92, 95, 95, 140, 140, 241, 241, 728, 728, 779, 779, 857, 857, 861, 861, 1070, 1070, 1128, 1128, 1296, 1296, 1357, 1357]}, "dispersion_cm-1": {"(ζ, 0, 0)": {"ζ = 0": [0, 0, 0, 67, 67, 119, 285, 372, 725, 725, 756, 813, 813, 831, 831, 921, 947, 1009, 1209, 1219, 1351, 1351, 1354, 1409], "ζ = 1/8*": [24, 33, 54, 72, 83, 118, 285, 366, 729, 736, 749, 816, 820, 831, 839, 894, 949, 1006, 1193, 1217, 1344, 1348, 1358, 1401], "ζ = 1/4": [46, 62, 83, 98, 112, 115, 261, 348, 734, 738, 759, 820, 820, 839, 853, 858, 955, 1000, 1170, 1210, 1324, 1330, 1362, 1384], "ζ = 3/8*": [66, 83, 94, 108, 126, 134, 202, 322, 720, 748, 780, 802, 822, 844, 853, 876, 963, 992, 1169, 1201, 1301, 1310, 1356, 1370], "ζ = 1/2": [77, 90, 98, 99, 136, 142, 162, 308, 715, 753, 787, 794, 823, 844, 861, 884, 968, 988, 1178, 1193, 1291, 1300, 1350, 1365]}, "(ζ, ζ, 0)": {"ζ = 0": [0, 0, 0, 67, 67, 119, 285, 372, 725, 725, 756, 813, 813, 831, 831, 921, 947, 1009, 1209, 1219, 1351, 1351, 1354, 1409], "ζ = 1/6*": [53, 73, 90, 107, 114, 117, 236, 339, 730, 751, 762, 802, 831, 833, 844, 872, 957, 997, 1165, 1206, 1321, 1326, 1358, 1375], "ζ = 1/4": [41, 96, 102, 106, 108, 127, 131, 308, 706, 778, 782, 795, 819, 824, 837, 903, 967, 987, 1167, 1190, 1304, 1308, 1343, 1354], "ζ = 1/3": [-150, 95, 95, 120, 120, 125, 126, 294, 696, 791, 793, 793, 802, 802, 835, 915, 977, 977, 1175, 1175, 1302, 1302, 1336, 1336], "ζ = 1/2": [77, 90, 98, 99, 136, 142, 162, 308, 715, 753, 787, 794, 823, 844, 861, 884, 968, 988, 1178, 1193, 1291, 1300, 1350, 1365]}, "(0, 0, ζ)": {"ζ = 0": [0, 0, 0, 67, 67, 119, 294, 372, 725, 725, 756, 756, 813, 813, 831, 831, 1009, 1119, 1209, 1219, 1351, 1351, 1354, 1354], "ζ = 1/8*": [11, 11, 26, 65, 65, 118, 296, 369, 726, 726, 755, 755, 814, 814, 830, 830, 1018, 1121, 1206, 1214, 1351, 1351, 1354, 1354], "ζ = 1/4*": [23, 23, 50, 60, 60, 112, 304, 359, 730, 730, 752, 752, 816, 816, 828, 828, 1042, 1125, 1197, 1199, 1352, 1352, 1354, 1354], "ζ = 3/8*": [34, 34, 53, 53, 71, 102, 315, 345, 736, 736, 747, 747, 819, 819, 826, 826, 1076, 1126, 1182, 1186, 1352, 1352, 1354, 1354], "ζ = 1/2": [44, 44, 44, 44, 89, 89, 330, 330, 742, 742, 742, 742, 823, 823, 823, 823, 1109, 1109, 1177, 1177, 1353, 1353, 1353, 1353]}}, "density_of_states": {"bin_width_cm-1": 100, "percent_of_modes": [14, 13, 4, 3, 0, 0, 0, 16, 17, 3, 6, 8, 2, 15, 0], "percent_imaginary": 0.3}, "mean_frequency_cm-1": null, "zero_point_energy_meV_per_atom": null, "vibrational_entropy_J_per_K_mol_atoms": null, "isochoric_heat_capacity_J_per_K_mol_atoms": null}, "ground_state": {"method": "r²SCAN", "program": "our DFT code", "energy_above_hull_meV_per_atom": 0, "magnetic_order": "antiferromagnetic"}, "notes_on_the_results": {"notes": ["The force constants are from frozen waves at 8 distinct wavevectors, on a superlattice that is at least 13 Å across. One more wave was calculated, where the interpolation was imaginary.", "There are imaginary modes at 1 of the 9 wavevectors that were calculated. The lowest calculated mode is 150i cm⁻¹ at K. It has 100% of its kinetic energy on H, and moves the atoms mostly along c. H moves furthest. So the crystal would distort at 0 K, unless zero-point motion prevents it. Heat can make such a structure stable, which harmonic phonons can't show.", "The sums over the modes don't count as values, since they need every mode to be real. With every imaginary mode, which is 0.3% of all, taken as a real one of the same size, the sums over the zone give a mean frequency of 718 cm⁻¹, a zero-point energy of 133.6 meV per atom, and at 298 K an entropy of 14.2 and a heat capacity of 11.5 J/(K·mol of atoms). The lowest gap in the spectrum runs from 372 to 692 cm⁻¹.", "The forces are those of its calculated antiferromagnetic order at 0 K.", "The dispersion's lines are in the reciprocal axes of the conventional cell, and run from Γ up to the wave that doubles the primitive cell. A point with * is interpolated, which is least sure for the lowest branches, and can make a real mode imaginary. At ζ = 0 the longitudinal modes have their shift for that direction. Here the interpolation may well make the lowest modes too soft.", "The remaining notes are on the crystal's structure and ground state.", "The ground state's moments on plutonium are the spins alone, without the orbital moments that spin–orbit coupling brings. The real moments on plutonium, and their order, may be quite different, or they may vanish."]}, "run_times": {"this_property": ["Our DFT code, r²SCAN single point, 2 runs (8 atoms, spin-polarised): 46 s (882 k-points) and 49 s (864 k-points) on 4 vCPUs (AMD EPYC).", "Our DFT code, r²SCAN single point, 35 runs (spin-polarised): from 48 s (8 atoms, 864 k-points) to 4.7 min (32 atoms, 216 k-points) on 16 vCPUs (AMD EPYC), summing to 95 min.", "Our DFT code, PBEsol+U single point, 5 runs (8 atoms, spin-polarised): from 4 s (75 k-points, light settings) to 19 s (600 k-points) on 4 vCPUs (AMD EPYC), summing to 44 s.", "Our DFT code, PBEsol+U search for the lowest filling of the orbitals, 2 runs (8 atoms, 48 k-points, spin-polarised, light settings): 4 s each on 4 vCPUs (AMD EPYC).", "Our DFT code, PBEsol+U relaxation (8 atoms, 320 k-points, spin-polarised, 4 steps): 30 s on 4 vCPUs (AMD EPYC).", "Our DFT code, PBEsol+U single point with band energies, 2 runs (8 atoms, 600 k-points, spin-polarised): 18 s (bands at 12 k-points) and 27 s (bands at 129 k-points) on 4 vCPUs (AMD EPYC).", "Our DFT code, PBEsol+U DFPT permittivity and Born charges with their ground state (8 atoms, 320 k-points, 600-point k-mesh for the field's response in a reduced basis, 2,048-point k-mesh for the sum of the electric susceptibility, spin-polarised): 76 s on 16 vCPUs (AMD EPYC).", "phonopy, phonon spectrum and thermal properties from given force constants (8 atoms): 3 s on 4 vCPUs (AMD EPYC).", "phonopy, phonon density of states from given force constants (8 atoms): 3 s on 4 vCPUs (AMD EPYC).", "phonopy, phonon dispersion from given force constants (8 atoms): 2 s on 4 vCPUs (AMD EPYC).", "Together these used 26 vCPU-hours."]}}